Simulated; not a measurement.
{"formula": "Pd6Pt2Al", "space_group": "C2/m", "property": "Bader charges", "method": {"name": "r²SCAN, with Bader's analysis of the density", "program": "our DFT code", "known_error": "In our tests on over 100 crystals, our DFT code's and VASP's mean charges of an element differed by 0.01 e in the median, and by about 0.3 e at most, in perchlorates, where our DFT code's match a calculation with all the electrons."}, "notes": ["Sites are numbered by element in the order of the structure's list, and are given only where an element's atoms differ by 0.05 e or more.", "A Bader charge is not an oxidation state: in a salt it's usually smaller, and in an alloy it also counts how the atoms share the space.", "Our own script averages the atoms' charges, and gives any maximum of the density on a bond between two like atoms of a non-metal or metalloid to those atoms.", "Electrons between the atoms, as in an electride, count as an atom's unless the density has a maximum there.", "The values leave out spin–orbit coupling."], "caution": "The crystal's structure or ground state is in some doubt; see the notes after the results.", "structure": {"cell": {"a": 13.956, "b": 2.814, "c": 7.015, "beta": 104.54}, "sites": [["Pd", "4i", 0.0831, 0, 0.6597], ["Pd", "4i", 0.3408, 0, 0.0071], ["Pd", "4i", 0.422, 0, 0.6914], ["Pt", "4i", 0.2491, 0, 0.3312], ["Al", "2a", 0, 0, 0]], "relaxed_in": "r²SCAN", "starting_structure": "a calculated one from the Alexandria database"}, "values": {"mean_charges_e": {"Pd": -0.27, "Pt": -0.17, "Al": 1.98}, "charges_of_unlike_sites_e": {"Pd1": -0.05, "Pd2": -0.33, "Pd3": -0.44}, "mean_basin_volumes_Å3": {"Pd": 15.7, "Pt": 16.6, "Al": 5.8}}, "ground_state": {"method": "r²SCAN", "program": "our DFT code", "energy_above_hull_meV_per_atom": 39, "magnetic_order": "none"}, "notes_on_the_results": {"notes": ["The remaining notes are on the crystal's structure and ground state.", "Another structure of this formula, one built by analogy with a form of MgPd₆Pt₂, in space group P4_2/mnm, lies 33 meV per atom below the crystal."]}, "run_times": {"this_property": ["Our DFT code, r²SCAN single point with Bader charges (9 atoms, 648 k-points): 21 s on 16 vCPUs (Intel Xeon)."]}}